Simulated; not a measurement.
{"material": "amorphous As₁₇Ge₁₅Sb₅Te₆₃", "nominal_atomic_percent": {"As": 17.0, "Ge": 15.0, "Sb": 5.0, "Te": 63.0}, "how_its_cells_were_made": "A learned potential (a NEP) cooled 6 melts of about 100 atoms (starting temperature 1200 K) at 0.7 K/ps, under 0.3 GPa, and another, PET-MAD, annealed them. VASP, in r²SCAN+rVV10 without spin, then relaxed each glass's atoms and volume at 0 K. The melts were cooled under a load, which was chosen to bring six trial glasses near their measured densities. So fast a quench leaves more disorder than a real glass has, and the composition may really crystallise or unmix.", "cell": "Number 5 of 6. One cell's values scatter about the glass's.", "atoms_in_the_cell": {"As": 17, "Ge": 15, "Sb": 5, "Te": 63}, "structure": {"method": "A learned potential's quench, last relaxed in r²SCAN+rVV10 by our DFT code.", "cubic_cell_side_angstrom": 14.997, "positions_angstrom": {"As": [[2.29, 8.53, 2.87], [10.03, 2.41, 6.08], [7.34, 6.83, 11.5], [10.13, 0.32, 9.22], [7.6, 10.6, 7.97], [13.16, 8.91, 9.62], [3.44, 14.8, 5.09], [4.22, 13.11, 1.21], [5.77, 9.47, 0.21], [2.08, 1.8, 2.06], [12.15, 7.85, 11.66], [3.83, 9.04, 13.67], [8.75, 7.88, 13.21], [6.45, 12.82, 7.79], [1.7, 7.36, 5.02], [11.64, 1.75, 7.87], [3.12, 14.97, 11.03]], "Ge": [[9.91, 5.08, 9.2], [9.97, 1.66, 11.25], [13.88, 0.72, 0.38], [4.19, 0.57, 1.69], [9.86, 4.95, 2.1], [14.17, 14.84, 10.91], [2.72, 7.66, 8.98], [2.69, 13.81, 8.82], [2.49, 2.0, 4.48], [11.24, 12.77, 2.11], [2.9, 5.67, 10.84], [14.81, 0.66, 7.0], [14.42, 8.36, 5.2], [3.81, 5.08, 2.41], [13.48, 6.74, 8.37]], "Sb": [[0.9, 11.67, 12.82], [10.53, 8.88, 3.77], [10.63, 1.36, 14.8], [14.61, 7.59, 12.99], [7.4, 13.76, 3.24]], "Te": [[6.05, 1.27, 3.45], [13.09, 12.23, 3.9], [14.66, 10.19, 7.11], [0.09, 1.75, 9.36], [4.86, 11.75, 3.43], [11.69, 3.36, 3.18], [12.11, 2.37, 12.56], [8.03, 7.92, 4.62], [0.23, 2.73, 5.52], [3.85, 12.67, 12.04], [9.94, 14.93, 2.91], [13.43, 3.84, 1.12], [11.66, 10.32, 12.49], [12.42, 4.81, 9.86], [13.91, 6.54, 1.88], [1.18, 5.37, 3.33], [13.69, 10.31, 14.38], [3.77, 11.4, 9.4], [9.8, 11.28, 9.37], [7.1, 7.19, 0.16], [2.57, 2.76, 13.43], [4.51, 0.57, 7.39], [6.84, 10.7, 13.1], [0.46, 5.08, 11.63], [0.3, 12.71, 9.85], [5.51, 0.84, 10.35], [4.14, 3.97, 4.91], [4.31, 5.06, 13.14], [12.5, 6.71, 5.88], [8.94, 4.01, 14.82], [4.74, 1.15, 14.2], [7.63, 1.65, 6.83], [5.94, 9.02, 11.06], [10.45, 5.82, 13.19], [8.35, 3.6, 10.69], [0.93, 5.99, 7.81], [8.37, 14.01, 6.29], [8.6, 0.37, 13.05], [10.91, 7.26, 1.39], [2.49, 9.81, 7.08], [0.51, 0.18, 13.26], [4.82, 7.1, 7.42], [2.26, 10.98, 3.9], [1.41, 13.64, 6.31], [11.8, 13.7, 10.35], [0.54, 14.69, 2.24], [2.71, 6.86, 14.56], [5.83, 4.85, 8.66], [8.92, 7.46, 9.52], [12.47, 14.66, 6.51], [1.14, 9.23, 11.25], [3.48, 3.56, 9.33], [13.89, 9.7, 2.94], [11.3, 9.54, 7.78], [6.68, 13.39, 0.38], [7.12, 13.53, 10.21], [7.77, 5.14, 3.56], [12.17, 13.65, 14.77], [2.09, 10.34, 0.15], [8.32, 10.81, 5.48], [9.69, 10.75, 1.66], [4.71, 7.6, 3.02], [9.42, 4.89, 6.67]]}}, "density": {"method": "The volume that VASP's r²SCAN+rVV10 gave after the learned potential's quench.", "known_error": "It was about 4% under the measured density in 32 chalcogenide glasses and films.", "g_per_cm3": 5.42}, "thermal_conductivity": {"method": "Calculated by the harmonic theory of Allen and Feldman, in r²SCAN+rVV10 without spin, by our plane-wave PAW DFT code. That relaxed the cell's atoms again at its volume, to 0.003 eV/Å, and found its force constants by perturbation theory, at 300 eV and Γ. They were interpolated to 4×4×4 wavevectors. The long-ranged forces of the Born charges are left out in this cell, where the filled and empty levels at that k-point, which may be a defect's, lie within 0.5 eV, and the levels there are smeared by 0.05 eV. A mode's diffusivity sums its couplings to the others by the heat flux, and we gave that sum's delta function a Gaussian's standard deviation of 0.29 meV, which is four spacings of the lower half of the modes. The modes have Bose–Einstein statistics, and the structure is frozen at every temperature. Anharmonicity, the long free paths of sound waves, any electrons' heat and a film's interfaces are left out.", "known_error": "It usually reads low, and it failed its check on changes. For about 35 chalcogenide glasses and films at room temperature, it gave a median of about 0.75 of the measured value, and 0.6 to 1.15 for eight in ten. Most bulk selenides read about 0.7, as did Ge₂Sb₂Te₅, the best-measured film, while one laboratory's films and two Te-rich glasses mostly read high. It followed the changes among bulk Ge–Ga–Se glasses, but among like tellurides it did worse than assuming none. Other temperatures are unchecked, and many such glasses soften or crystallise below 600 K.", "at_300_k_w_per_m_k": 0.132, "along_x_y_and_z_at_300_k_w_per_m_k": [0.126, 0.141, 0.13], "by_temperature_w_per_m_k": {"100 K": 0.125, "150 K": 0.13, "200 K": 0.131, "250 K": 0.132, "300 K": 0.132, "400 K": 0.133, "500 K": 0.133, "600 K": 0.133}}, "run_times": ["r²SCAN+rVV10 relaxation, perturbation theory and Allen–Feldman sums in our DFT code (100 atoms): 3,046 s on 16 vCPUs (AMD EPYC)."]}